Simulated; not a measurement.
{"material": "amorphous Zn₇₇Sn₂₃ oxide", "nominal_atomic_percent": {"O": 55.16, "Sn": 10.31, "Zn": 34.53}, "how_its_cells_were_made": "The learned potential PET-MAD-S 1.6 cooled 6 melts of about 99 atoms (starting temperature 3300 to 3500 K) at 72 to 77 K/ps, with its pressure corrected to DFT's, to 45% of their starting temperature, and then to 300 K in a few ps. VASP, in r²SCAN+rVV10 without spin, then relaxed each glass's atoms and volume at 0 K. Springs kept the hot anions from pairing. So fast a quench leaves more disorder than a real glass has, and the composition may really crystallise or unmix.", "cell": "Number 5 of 6. One cell's values scatter about the glass's.", "atoms_in_the_cell": {"O": 54, "Sn": 10, "Zn": 34}, "structure": {"method": "A learned potential's quench, last relaxed in r²SCAN+rVV10 by our DFT code.", "cubic_cell_side_angstrom": 10.596, "positions_angstrom": {"O": [[7.93, 0.66, 1.48], [1.19, 4.71, 1.66], [2.68, 10.44, 2.37], [1.53, 6.8, 9.51], [5.78, 3.85, 5.2], [1.84, 8.49, 7.19], [9.88, 9.26, 9.1], [4.24, 0.9, 8.38], [0.51, 5.17, 4.26], [0.22, 1.85, 2.41], [2.32, 1.89, 0.04], [5.78, 7.48, 5.63], [9.5, 3.33, 7.61], [7.48, 9.14, 6.62], [8.76, 2.15, 4.32], [4.46, 3.3, 9.09], [6.03, 2.46, 2.95], [6.14, 0.67, 5.65], [4.0, 5.82, 6.82], [9.5, 6.87, 0.94], [2.86, 7.7, 4.11], [7.23, 8.42, 1.18], [4.65, 8.26, 0.9], [0.65, 9.97, 4.31], [3.15, 4.92, 4.17], [9.95, 7.85, 6.37], [1.23, 5.4, 6.92], [5.52, 5.89, 3.29], [6.29, 5.0, 8.16], [7.04, 7.51, 8.84], [7.04, 2.31, 7.66], [1.65, 0.85, 7.8], [4.75, 8.7, 8.3], [0.91, 2.54, 5.0], [5.06, 0.71, 0.82], [4.31, 4.14, 1.29], [2.5, 9.51, 9.82], [3.23, 2.99, 6.65], [9.33, 0.49, 6.76], [1.74, 4.0, 9.21], [8.57, 6.76, 3.72], [9.94, 9.66, 1.74], [3.54, 2.17, 3.89], [6.92, 3.02, 10.28], [3.56, 10.14, 5.93], [6.82, 5.65, 0.56], [1.86, 7.57, 1.67], [9.55, 6.25, 8.65], [4.27, 6.17, 9.54], [8.18, 9.51, 3.94], [7.05, 10.58, 9.32], [9.76, 1.38, 9.86], [8.13, 5.69, 6.08], [5.3, 9.73, 3.32]], "Sn": [[2.74, 2.32, 8.62], [5.51, 4.6, 10.16], [6.36, 9.33, 4.95], [0.29, 7.77, 8.24], [4.73, 3.95, 3.34], [8.81, 8.11, 2.35], [3.13, 9.87, 7.93], [5.38, 6.87, 7.85], [7.37, 0.38, 7.35], [1.89, 4.16, 5.54]], "Zn": [[6.94, 2.34, 4.73], [1.62, 1.12, 3.72], [6.96, 5.98, 4.59], [0.06, 4.65, 8.33], [8.22, 6.56, 10.14], [4.04, 1.36, 5.67], [8.21, 7.34, 7.25], [9.83, 6.24, 5.19], [8.89, 10.26, 10.58], [3.7, 8.65, 2.62], [2.67, 5.61, 8.37], [2.06, 9.03, 5.28], [1.09, 9.24, 2.37], [9.63, 9.57, 5.42], [0.48, 1.7, 0.56], [6.99, 2.28, 1.38], [9.17, 0.73, 3.0], [0.66, 6.3, 0.62], [3.06, 7.73, 10.47], [3.2, 0.15, 0.45], [5.84, 6.91, 1.63], [0.18, 3.64, 3.07], [5.64, 1.51, 9.61], [9.83, 2.22, 5.95], [7.77, 4.16, 7.12], [4.14, 6.58, 4.97], [1.86, 6.17, 3.08], [10.54, 0.32, 8.35], [2.51, 3.81, 0.62], [8.44, 2.57, 9.14], [4.98, 3.94, 7.02], [6.01, 8.92, 9.86], [4.47, 0.97, 2.72], [6.38, 10.08, 1.67]]}}, "density": {"method": "The volume that VASP's r²SCAN+rVV10 gave after the learned potential's quench.", "known_error": "It was 4% from the measured density (root mean square) in 45 oxide glasses and dense films.", "g_per_cm3": 5.96}, "thermal_conductivity": {"method": "Calculated by the harmonic theory of Allen and Feldman, in r²SCAN+rVV10 without spin, by our plane-wave PAW DFT code. That relaxed the cell's atoms again at its volume, to 0.003 eV/Å, and found its force constants by perturbation theory, at 500 eV and Γ. They were interpolated to 4×4×4 wavevectors, with the long-ranged forces of the Born charges. A mode's diffusivity sums its couplings to the others by the heat flux, and we gave that sum's delta function a Gaussian's standard deviation of 0.96 meV, which is four spacings of the lower half of the modes. The modes have Bose–Einstein statistics, and the structure is frozen at every temperature. Anharmonicity, the long free paths of sound waves, any electrons' heat and a film's interfaces are left out.", "known_error": "It usually reads low, and it failed its check on films. For about 55 bulk oxide glasses at room temperature, it gave a median 0.8 of the measured value, and 0.65 to 1.1 for eight in ten. About a quarter of those were measured as diffusivities, which we multiplied by our own heat capacities. For 19 oxide and nitride films the median was 0.8 too, but that range was 0.5 to 1.6, and it predicted the changes between one laboratory's films no better than assuming none. In–Zn and In–Ga–Zn oxides read 0.45 to 0.75, and no oxide of Hf or Zr could be checked. Other temperatures are nearly unchecked, and the cold values can be much lower still, as Si₃N₄'s was at 100 K.", "at_300_k_w_per_m_k": 0.796, "along_x_y_and_z_at_300_k_w_per_m_k": [0.782, 0.786, 0.821], "by_temperature_w_per_m_k": {"100 K": 0.465, "150 K": 0.601, "200 K": 0.693, "250 K": 0.754, "300 K": 0.796, "400 K": 0.846, "500 K": 0.873, "600 K": 0.889}}, "dielectric_response": {"method": "Perturbation theory in r²SCAN+rVV10 by our DFT code, on a shifted 2×2×2 mesh, with the ions' part from the harmonic modes at Γ. One soft mode can dominate that part in a cell.", "known_error": "These weren't themselves checked against measurements. In 356 oxide cells both constants were a median 2% above those of a method in VASP, whose static constant erred by about 25% against measured oxides. That one was 1.6 to 1.8 times too high for five of nine films with much La or Zr, and only 0.4 to 0.6 of the four highest measured constants, those of Nb₂O₅, SrTa₂O₆, LaLuO₃ and a bismuth borate.", "electronic_dielectric_constant": 4.31, "static_dielectric_constant": 13.5, "mean_born_charges_e": {"O": -2.07, "Sn": 3.88, "Zn": 2.15}}, "run_times": ["r²SCAN+rVV10 relaxation, perturbation theory with a field and Allen–Feldman sums in our DFT code (98 atoms): 656 s on 16 vCPUs (AMD EPYC)."]}